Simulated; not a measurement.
{"formula": "Rb3KCu2P2", "space_group": "Pm", "property": "band gap", "method": {"name": "HSE06, without phonons or spin–orbit coupling, but for the values that name the coupling", "program": "dft", "known_error": "In our tests on 80 compounds of Cu or Ag, HSE06 missed the measured gap by 0.35 eV on average, and was usually too narrow."}, "structure": {"cell": {"a": 6.143, "b": 5.835, "c": 6.492, "beta": 107.74}, "sites": [["Rb", "1a", 0, 0, 0], ["Rb", "1a", 0.3457, 0, 0.6717], ["Rb", "1b", 0.0758, 0.5, 0.3632], ["K", "1b", 0.7339, 0.5, 0.6878], ["Cu", "2c", 0.5391, 0.2488, 0.1859], ["P", "1a", 0.757, 0, 0.4182], ["P", "1b", 0.33, 0.5, 0.95]], "relaxed_in": "r²SCAN+rVV10", "starting_structure": "a calculated one from the Open Quantum Materials Database"}, "values": {"band_gap_eV": 1.86, "gap_type": "direct", "valence_top_at": "Γ", "conduction_bottom_at": "Γ", "least_direct_gap_eV": 1.86, "band_gap_with_spin_orbit_eV": 1.85}, "ground_state": {"method": "r²SCAN+rVV10", "program": "dft", "energy_above_hull_meV_per_atom": 3, "band_gap_eV": 1.27, "magnetic_order": "none"}, "notes_on_the_results": {"notes": ["The gap with spin–orbit coupling is HSE06's, less the 0.01 eV that the coupling takes from the gap in r²SCAN on this structure."]}, "run_times": {"this_property": ["HSE06 single point with band energies (8 atoms, 72 k-points, bands at 6 k-points): 31 s on 16 vCPUs (Intel Xeon).", "r²SCAN single point, 2 runs (8 atoms): 11 s (40 k-points) and 19 s (180 k-points) on 4 vCPUs.", "r²SCAN single point with band energies, 2 runs (8 atoms, 40 k-points): 14 s (bands at 5 k-points) and 32 s (bands at 111 k-points) on 4 vCPUs (Intel Xeon).", "r²SCAN+SOC single point with band energies (8 atoms, 40 k-points, with a search for the band edges over many further k-points): 26 s on 16 vCPUs (Intel Xeon).", "Together these used 20 vCPU-minutes.", "Of these, the runs added for a study of the band edges with spin–orbit coupling (methods run: r²SCAN, r²SCAN+SOC) used 12 vCPU-minutes.", "A calculation may also rest on runs that weren't added for it."]}}